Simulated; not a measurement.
{"formula": "Sr2GeSi2", "space_group": "C2/m", "property": "plasma frequency and Fermi velocity", "method": {"name": "r²SCAN", "program": "The DFT code and BoltzTraP2 26.3.1", "known_error": "In our tests on 28 metals, its plasma frequencies missed the measured ones by 13% in the median and were mostly too high, most of all in the magnets Fe and FeSn, at 1.7 and 2.6 times the measured."}, "notes": ["BoltzTraP2 interpolated the bands from 614 irreducible k-points. The sums over the Fermi surface are at 300 K, without spin–orbit coupling. The plasma frequency is Drude's, unscreened. All electrons are taken to have one mean free path λ, which isn't calculated. Correlations that make electrons heavier are left out."], "values": {"plasma_frequency_eV": 3.01, "rms_fermi_velocity_1e5_m_per_s": 4.79, "resistivity_times_mean_free_path_1e-16_ohm_m2": 29.6, "lowest_plasma_frequency_eV": 1.62, "highest_plasma_frequency_eV": 4.34, "resistivity_times_mean_free_path_along_best_axis_1e-16_ohm_m2": 16.4, "resistivity_times_mean_free_path_along_worst_axis_1e-16_ohm_m2": 75.5}, "structure": {"cell": {"a": 11.602, "b": 4.659, "c": 10.51, "beta": 114.19}, "sites": [["Sr", "4i", 0.1072, 0, 0.4093], ["Sr", "4i", 0.2817, 0, 0.8497], ["Ge", "4i", 0.4549, 0, 0.1875], ["Si", "4i", 0.0401, 0, 0.9154], ["Si", "4i", 0.3982, 0, 0.3891]], "relaxed_in": "r²SCAN", "starting_structure": "a calculated one from the Alexandria database"}, "ground_state": {"method": "r²SCAN", "program": "dft", "energy_above_hull_meV_per_atom": 90, "magnetic_order": "none"}, "notes_on_the_results": {"notes": ["The plasma frequency is 4.34 eV along b, 2.38 at 7° from [10−1] and 1.62 at 13° from [101], with a root mean square of 3.01. On their own k-mesh, these sums have 0.39 states per eV and atom at the Fermi level.", "The resistivity times λ is 16.4 × 10⁻¹⁶ Ω m² along b, 37.2 at 9° from [10−1] and 75.5 at 15° from [101], with a harmonic mean of 29.6."]}, "run_times": {"this_property": ["r²SCAN single point with band energies, 5 runs (10 atoms, 200 k-points): from 7 s (bands at 82 k-points) to 21 s (bands at 320 k-points) on 16 vCPUs, summing to 74 s.", "BoltzTraP2, band interpolation and Boltzmann transport, 3 runs (10 atoms): from 3 s (3 bands, 82 irreducible k-points) to 4 s (4 bands, 614 irreducible k-points) on 4 vCPUs (AMD EPYC), summing to 11 s.", "Together these used 20 vCPU-minutes."]}}